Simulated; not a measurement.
{"material": "ZnO with Mg on 25% of the cation sites, with the dopants confined to every second basal plane, stress-free", "series": ["ZnO with 12 Mg on cation sites, in a cell of 48 formula units, stress-free: the dopants' arrangement changes", "ZnO with n Mg on cation sites, in a cell of 48 formula units, with the dopants confined to every second basal plane, stress-free: the number n changes"], "method": "Plane-wave PAW DFT in our DFT code, with static nuclei, in a neutral periodic cell of 48 formula units, Zn36Mg12O48. Structures were searched with the learned potential PET-MAD, which also proposed the steps, and relaxed on r²SCAN+rVV10's forces at the k-point (¼, ¼, ¼). Values in r²SCAN, PBEsol and LDA are each relaxed again in that functional, on its own lattice, and HSE06's are single points on the r²SCAN+rVV10 structures. Energies, gaps and charges are taken on four k-points that include Γ, after a search for lower electronic states, which also tries spin in the main method, and in the others if the gap is narrow. A gap is between the last filled and the first empty level there, a defect's included. The smooth cutoff is centred at 570 eV, or 510 eV in HSE06. The cell's size and c/a are free, and it keeps its hexagonal shape. Coordinations are Hoppe's effective ones, with their weighted bond lengths. The dopants' and vacancies' sites aren't searched again in the reversed state, so it can differ in energy. Uniform reversal is a climbing elastic band on which the columns of atoms along c are held in step. The atoms are otherwise free. A barrier is its top over the starting state. That top wasn't tested for a second unstable direction, so a lower way may lie beside it. The polarisation is half the charge that a reversal moves along c, by Berry phases. Those phases, and the images' and the reversed state's energies, are at (¼, ¼, ¼). The steepest slope is the field along c at which the band's own path would run downhill throughout. Nothing is relaxed in a field, so it only estimates the intrinsic coercive field. Real films switch by nuclei and moving walls, at lower fields. The free path holds no atoms, and its barrier depends on the cell's size. It was searched with PET-MAD, on which its way between the saddles rests. The other methods have only the saddle that is highest in the main one.", "known_errors": ["The checks against measurements give mean differences, for r²SCAN+rVV10 unless another method is named. Our marks were set beforehand. A value's is in brackets, and changes between compositions or stresses have to be within 50% of their size, with 80% going the right way.", "The polarisation, against the remanent one of AlScN, AlBN, AlYN, AlGdN, GaScN and ZnMgO films: 7% off on 15 values (mark 10%); the changes are 37% off; 6 of 6 go the right way. This met our marks.", "The steepest slope of a uniform reversal's energy against its polarisation, in stress-free cells, against alloy films' coercive fields: 4.0 times as large on 9 values (mark 50%). This missed our marks. In clamped AlScN it's 6 times. Films switch by nuclei and moving walls.", "That slope's relative changes, against those of coercive fields: the changes are 39% off; 12 of 14 go the right way. This met our marks.", "Barriers have no measured values. Other dopants weren't checked, nor the effects of vacancies.", "VASP's r²SCAN+rVV10 differs by 1% on 6 barriers (of 228 meV per formula unit on average).", "In undoped crystals, on 24 barriers (of 409 meV per formula unit on average), the differences from the RPA are 3% for r²SCAN+rVV10, 4% for r²SCAN, 8% for PBEsol, 4% for LDA and 2% for HSE06.", "The free path is searched twice, the second time harder, and the lower sound one is kept. ", "Our DFT code warns that the Berry phases' mesh is coarse, but 2×2×4 k-points changed 7 polarisations by 0.2% at most.", "Another quasi-random arrangement of the dopants changed 12 uniform barriers by 4% on average, and 19 meV per formula unit at most."], "starting_state": {"r²SCAN+rVV10": {"a_A": 3.237, "c_A": 5.163, "c_over_a": 1.595, "mean_u": 0.3826, "least_and_most_buckling_of_a_column_A": [0.6, 0.61], "volume_per_cation_site_A3": 23.42, "by_element": {"Zn": {"coordination": 4.0, "bond_A": 1.97, "bader_charge_e": 1.28}, "Mg": {"coordination": 4.0, "bond_A": 1.96, "bader_charge_e": 1.74}, "O": {"coordination": 4.0, "bond_A": 1.967, "bader_charge_e": -1.39}}}, "gap_eV": {"r²SCAN+rVV10": 1.76, "HSE06": 3.08}}, "uniform_reversal": {"by the layered hexagonal structure": {"motion": "Each buckled layer flattens, and buckles the other way.", "barrier_meV_per_formula_unit": {"r²SCAN+rVV10": 65.1, "r²SCAN": 74.4, "PBEsol": 74.2, "LDA": 72.3, "HSE06": 85.5}, "polarisation_uC_per_cm2": {"r²SCAN+rVV10": 83.1, "r²SCAN": 82.7, "PBEsol": 83.1, "LDA": 85.4}, "steepest_slope_as_a_field_there_and_back_MV_per_cm": {"r²SCAN+rVV10": [14.0, 14.0], "r²SCAN": [15.2, 15.2], "PBEsol": [14.7, 14.8], "LDA": [15.3, 15.3]}, "reversed_state's_energy_meV_per_formula_unit": {"r²SCAN+rVV10": 0.0, "r²SCAN": 0.0, "PBEsol": 0.1, "LDA": 0.1}, "r²SCAN+rVV10": {"anions'_mean_travel_against_the_cations_A": 1.213, "effective_charge_of_an_anion_over_that_travel_e": -2.0, "images": {"charge_switched_uC_per_cm2": [0.0, 6.5, 14.2, 24.0, 37.4, 54.7, 82.2, 111.4, 128.8, 142.2, 152.0, 159.7, 166.2], "energy_meV_per_formula_unit": [0.0, 6.3, 21.3, 40.4, 58.1, 65.3, 59.0, 65.3, 58.1, 40.3, 21.2, 6.2, 0.0], "largest_force_left_eV_per_A": 0.05}}, "top": {"r²SCAN+rVV10": {"a_A": 3.399, "c_A": 4.499, "c_over_a": 1.324, "mean_u": 0.5355, "least_and_most_buckling_of_a_column_A": [-0.16, -0.16], "volume_per_cation_site_A3": 22.51, "by_element": {"Zn": {"coordination": 4.2, "bond_A": 2.004, "bader_charge_e": 1.3}, "Mg": {"coordination": 4.3, "bond_A": 2.007, "bader_charge_e": 1.74}, "O": {"coordination": 4.2, "bond_A": 2.005, "bader_charge_e": -1.41}}}, "gap_eV": {"r²SCAN+rVV10": 1.83, "HSE06": 3.09}}}}, "lowest_free_path_found": {"search": "PET-MAD relaxed 10 paths, towards 1 reversed state. The one that was kept, by its r²SCAN+rVV10 top, began as the route by the layered hexagonal structure, taken by single columns. It has 20 high summits in PET-MAD, of which r²SCAN+rVV10 refined 1.", "barrier_meV_per_formula_unit": {"r²SCAN+rVV10": 60.9, "r²SCAN": 56.4, "PBEsol": 54.4, "LDA": 60.8, "HSE06": 51.0}, "r²SCAN+rVV10": {"barrier_eV_per_cell": 2.92, "barrier_over_the_lowest_uniform_one": 0.94, "columns_at_the_top": {"under a fifth of the way": 9, "on their way": 1, "over four fifths of the way": 14}}, "top": {"r²SCAN+rVV10": {"a_A": 3.261, "c_A": 5.185, "c_over_a": 1.59, "mean_u": 0.5231, "least_and_most_buckling_of_a_column_A": [-0.62, 0.62], "volume_per_cation_site_A3": 23.88, "by_element": {"Zn": {"coordination": 3.9, "bond_A": 1.966, "bader_charge_e": 1.28}, "Mg": {"coordination": 4.0, "bond_A": 1.959, "bader_charge_e": 1.74}, "O": {"coordination": 3.9, "bond_A": 1.964, "bader_charge_e": -1.4}}}, "gap_eV": {"r²SCAN+rVV10": 1.75, "HSE06": 3.09}}}, "changes": {"from": "ZnO with Mg on 25% of the cation sites, stress-free", "the barrier to uniform reversal by the layered hexagonal structure, in meV per formula unit": {"r²SCAN+rVV10": 1.2, "r²SCAN": 0.9, "PBEsol": 0.0, "LDA": 0.2, "HSE06": 1.1, "methods_agree_on_the_sign": "too close to tell"}, "the barrier on the lowest free path found, in meV per formula unit": {"r²SCAN+rVV10": -0.9, "r²SCAN": -1.3, "PBEsol": -1.6, "LDA": -1.7, "HSE06": -2.0, "methods_agree_on_the_sign": "too close to tell"}, "the polarisation that reverses by the layered hexagonal structure, in μC/cm²": {"r²SCAN+rVV10": -0.2, "r²SCAN": -0.2, "PBEsol": -0.3, "LDA": -0.5, "methods_agree_on_the_sign": "too close to tell"}}, "r²SCAN+rVV10_structure_at_the_top_by_the_layered_hexagonal_structure": {"cell_A": [[10.197, 0.0, 0.0], [0.0, 11.774, 0.0], [0.0, 0.0, 8.998]], "fractional_positions": {"Zn": "0.0000 0.9993 0.9608; 0.1675 0.2503 0.9603; 0.0000 0.1668 0.2116; 0.1683 0.4152 0.2107; 0.0005 0.9991 0.4635; 0.1663 0.2511 0.4640; 0.9999 0.1663 0.7120; 0.1639 0.4173 0.7122; 0.0016 0.6665 0.2096; 0.1663 0.9173 0.2117; 0.9991 0.4995 0.4552; 0.9974 0.6646 0.7132; 0.1658 0.9174 0.7109; 0.3315 0.1670 0.2107; 0.5006 0.4192 0.2111; 0.5006 0.2508 0.4553; 0.3353 0.1695 0.7122; 0.5012 0.4148 0.7118; 0.3328 0.6670 0.2116; 0.4982 0.9164 0.2099; 0.3334 0.6670 0.7105; 0.5022 0.9183 0.7124; 0.8321 0.2493 0.9591; 0.6687 0.1673 0.2107; 0.8308 0.4147 0.2112; 0.6660 0.9989 0.4567; 0.8334 0.2490 0.4651; 0.6650 0.1655 0.7126; 0.8347 0.4167 0.7124; 0.6661 0.5002 0.9594; 0.6655 0.6653 0.2105; 0.8355 0.9172 0.2107; 0.6675 0.5000 0.4650; 0.8334 0.7484 0.4567; 0.6690 0.6672 0.7123; 0.8320 0.9156 0.7125", "Mg": "0.9998 0.4988 0.9688; 0.1660 0.7501 0.9595; 0.1661 0.7498 0.4648; 0.3326 0.0008 0.9596; 0.5009 0.2516 0.9688; 0.3336 0.0018 0.4645; 0.3336 0.5010 0.9594; 0.4991 0.7499 0.9605; 0.3332 0.5006 0.4647; 0.5004 0.7506 0.4638; 0.6675 0.9999 0.9674; 0.8348 0.7491 0.9674", "O": "0.0006 0.0006 0.2315; 0.1661 0.2498 0.2321; 0.0004 0.1659 0.4804; 0.1650 0.4185 0.4792; 0.9989 0.9996 0.7280; 0.1666 0.2503 0.7273; 0.0000 0.1670 0.9786; 0.1687 0.4163 0.9792; 0.9996 0.4987 0.2195; 0.1667 0.7506 0.2326; 0.9988 0.6653 0.4787; 0.1677 0.9166 0.4797; 0.9993 0.4996 0.7400; 0.1654 0.7497 0.7272; 0.0018 0.6662 0.9797; 0.1673 0.9165 0.9785; 0.3330 0.0007 0.2323; 0.5001 0.2509 0.2197; 0.3351 0.1688 0.4792; 0.4998 0.4157 0.4791; 0.3335 0.0013 0.7274; 0.5012 0.2502 0.7399; 0.3331 0.1665 0.9793; 0.4995 0.4190 0.9795; 0.3331 0.5005 0.2326; 0.4999 0.7499 0.2314; 0.3336 0.6673 0.4795; 0.5003 0.9175 0.4794; 0.3334 0.4995 0.7271; 0.5007 0.7505 0.7283; 0.3325 0.6672 0.9782; 0.4984 0.9164 0.9785; 0.6665 0.9995 0.2213; 0.8341 0.2494 0.2337; 0.6648 0.1652 0.4784; 0.8348 0.4165 0.4796; 0.6677 0.0001 0.7382; 0.8325 0.2495 0.7260; 0.6674 0.1668 0.9805; 0.8313 0.4154 0.9795; 0.6671 0.5000 0.2335; 0.8334 0.7493 0.2213; 0.6674 0.6675 0.4794; 0.8320 0.9150 0.4782; 0.6671 0.5000 0.7261; 0.8339 0.7500 0.7382; 0.6656 0.6666 0.9790; 0.8345 0.9164 0.9805"}}, "run_times": ["one route's r²SCAN+rVV10 relaxations and elastic bands in our DFT code, with starts and steps from PET-MAD (96 atoms): 635 s on 8 vCPUs (Intel Xeon).", "a search for paths with PET-MAD, and its r²SCAN+rVV10 saddles in our DFT code, 2 runs (96 atoms): 1,614 to 4,579 s each on 16 vCPUs (Intel Xeon).", "r²SCAN+rVV10 single points in our DFT code, with a search for lower electronic states and Bader charges (96 atoms): 872 s on 8 vCPUs (Intel Xeon).", "the phases, bands and saddle relaxed again in r²SCAN, in our DFT code, with steps from PET-MAD (96 atoms): 386 s on 8 vCPUs (AMD EPYC).", "r²SCAN single points in our DFT code, with a search for lower electronic states (96 atoms): 150 s on 8 vCPUs (Intel Xeon).", "the phases, bands and saddle relaxed again in PBEsol, in our DFT code, with steps from PET-MAD (96 atoms): 472 s on 8 vCPUs (Intel Xeon).", "PBEsol single points in our DFT code, with a search for lower electronic states (96 atoms): 71 s on 8 vCPUs (AMD EPYC).", "the phases, bands and saddle relaxed again in LDA, in our DFT code, with steps from PET-MAD (96 atoms): 404 s on 8 vCPUs (AMD EPYC).", "LDA single points in our DFT code, with a search for lower electronic states (96 atoms): 72 s on 8 vCPUs (AMD EPYC).", "HSE06 single points in our DFT code, with a search for lower electronic states (96 atoms): 1,305 s on 16 vCPUs (Intel Xeon).", "r²SCAN+rVV10 single points in our DFT code, with a search for lower electronic states and Berry phases (96 atoms): 363 s on 8 vCPUs (Intel Xeon).", "r²SCAN single points in our DFT code, with a search for lower electronic states and Berry phases (96 atoms): 226 s on 8 vCPUs (Intel Xeon).", "PBEsol single points in our DFT code, with a search for lower electronic states and Berry phases (96 atoms): 194 s on 8 vCPUs (Intel Xeon).", "LDA single points in our DFT code, with a search for lower electronic states and Berry phases (96 atoms): 285 s on 8 vCPUs (AMD EPYC)."]}